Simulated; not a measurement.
{"defect": "interstitial O", "place": "9.6 Å from the electrode's outer plane at interface 2, in the monoclinic HfO₂", "stack": "monoclinic HfO₂(010) between Pt(111) electrodes", "series": ["Interstitial O, in a stack of monoclinic HfO₂(010) between Pt(111) electrodes, by its depth", "Interstitials in the middle of the oxide, in a stack of monoclinic HfO₂(010) between Pt(111) electrodes, by the element", "Interstitial O in the middle of the oxide, for monoclinic HfO₂ between electrodes, by the electrode"], "model": "The clean cell has 248 atoms and an area of 107 Å², with sides of 11.0 and 10.2 Å. It repeats the electrode and the oxide with no vacuum, so it's a shorted capacitor with two interfaces, whose outer planes of metal are 21.2 Å apart. The electrode is 5 atomic planes of fcc Pt(111). It's strained by +2.0% and −2.7% in the plane, to fit the oxide, which has r²SCAN's lattice. The oxide has its exact formula, with no further oxygen for the electrode. From interface 1 to 2, its planes of 8 cations have 8, 16, 16, 16, 16, 16, 16 and 8 O atoms before, between and after them. The learned potential PET-MAD annealed its faces from 2200 K, with springs that kept the electrode whole and the layers from mixing. r²SCAN took the lowest of 3 such stacks, tried 28 local disturbances on it (none of the last round lowered it by over 0.06 eV), and relaxed its atoms and period. It is one model, and a real interface has many structures.", "method": "Plane-wave PAW DFT, with waves that fade out about a cutoff of 510 eV and end at 561, a shifted 2×2×1 k-mesh and 0.2 eV of Gaussian smearing, extrapolated to none. The meta-GGA r²SCAN and the screened hybrid HSE06 each relaxed all the atoms, and the meta-GGA LAK is a single point on r²SCAN's structures. Each functional's last run had a search for lower electronic states, and a free spin unless a note says otherwise. A hybrid gives the oxide the widest gap of these, and is the least suited to the metal. The learned potential PET-MAD relaxed 29 starts at this site. r²SCAN relaxed 3 of the resulting forms, and then the lowest with its ions moved as for a higher and a lower charge. HSE06 began from r²SCAN's lowest, from any near rival of another charge, and with those moves if a level lay near the Fermi level. Before r²SCAN's lowest form was chosen, another learned potential relaxed 64 distortions of the best so far, and r²SCAN relaxed 2 of the new forms that it gave. The lattice is the clean stack's. Every formation energy includes r²SCAN's step to a 4×4×1 mesh, which is −0.01 eV. The oxide's band edges are its bulk's in the same functional, lined up by the potential at its inner atoms. The cell is neutral, so any charge on the defect comes from the electrodes, whose Fermi level sets it. Every value is for this cell's 9.4 × 10¹³ defects per cm², with no correction to a lone defect. Inside the oxide that density favours smaller charges, lowers a positive defect's levels and raises a negative one's. No value has vibrations or temperature.", "known_errors": "Against 10 measured barriers for electrons, in stacks with stoichiometric interfaces, HSE06 was 1.34 eV off on average (42% of their size), mostly too low. That failed our check, as it did no better between like cases than predicting no change. Against 8 measured barriers for electrons, in stacks with oxidised interfaces, HSE06 was 0.80 eV off on average (25% of their size), mostly too low. That failed our check, as it did no better between like cases than predicting no change. A defect's shift of the barrier had the measured sign in 9 of 9 cases in HSE06, as a median over sites, though 7 of those medians were under 0.1 eV. No formation energy or size of a shift was checked. Where this model's barriers differ from a real gate's, a defect inside the oxide can take another charge there, and its energy differs by about its charge times that. In r²SCAN, doubling the cell's area (at one k-point) lowered the formation energies of charged defects inside the oxide by 0.07 to 0.21 eV in HfO₂ (four cases, averaging 3.5% of their mean size) and by 0.4 to 0.5 eV in SiO₂ (three, 23%). It moved two in amorphous Al₂O₃ by −0.1 and +0.7 eV, the second of which had rebuilt the small cell's glass, and two at an interface by up to 0.06 eV. A harder search, from other random starts, agreed within 0.02 eV in 22 of 23 sampled cases, and lowered one O vacancy in a glass by 1.4 eV (23%). Both used only PET-MAD. Further starts from another learned potential lowered 5 of 50 cases by over 0.1 eV, by a median of 0.4 eV (19%) and up to 4.8, and the method says whether this case had those. No search annealed, so a lower form can still be missed, above all in a glass.", "notes": ["By a continuum model that is good to about a factor of two, with a charge of −2 its periodic copies raise the formation energy by roughly 0.3 eV, against a lone defect's between the same electrodes.", "With a free spin HSE06 makes a false magnet of this electrode (0.34 μB on its average atom), which its values here include.", "With a free spin LAK makes a false magnet of this electrode (0.29 μB on its average atom), which its values here include.", "In HSE06 and LAK the spins of far atoms differ from the clean stack's, which adds noise to that energy.", "Only places within 3 to 4 Å of one void were tried."], "conventions": "A formation energy exchanges atoms with O₂ molecules. Edges and peaks count from the Fermi level, and the near atoms' places from the defect, with z rising through the oxide from interface 1 to 2. The barrier runs from the Fermi level to the oxide's conduction edge, and HSE06's is for its own relaxed stack. The bands' shift fades towards a far electrode because the two are shorted. A peak is one in the density of Kohn–Sham states on the oxide's atoms near the defect, between −5 and +2.8 eV, and isn't a charge transition level. An orbital of both spins that lay wholly on those atoms would count as two states. The defect's charge state counts from the clean site, and is inferred from the count of electrons, the spin and the electrode's gain of Bader electrons, where those agree. Other charge states are given if they were found within 0.7 eV in r²SCAN, or 0.35 in HSE06. The electrode's gain is a tenth to four fifths of the charge, since the oxide's polarisation offsets part of it, and its outer layer can take part.", "formation_energy_eV": {"HSE06": 0.85, "LAK": 0.73, "r²SCAN": 0.5}, "inferred_charge_state": {"HSE06": "−2", "LAK": "−2", "r²SCAN": "−2"}, "electron_barrier_of_the_clean_interface_eV": {"HSE06": 2.45, "LAK": 2.22, "r²SCAN": 2.11}, "agreement_of_the_functionals": {"formation_energy": "the same sign in all, with a spread of 0.35 eV, or 50% of its mean size"}, "relaxed_structure": {"HSE06": {"bonds_angstrom": {"O249": {"Hf168": 2.08, "Hf192": 2.11, "Hf188": 2.13, "Hf162": 2.68}}, "new_bonds_between_host_atoms_angstrom": {"O184–Hf186": 2.18}, "broken_bonds_angstrom": {"O184–Hf188": 3.29}, "largest_move_of_a_host_atom_angstrom": {"within 5 Å": 1.45, "beyond": 0.19}, "near_atoms_angstrom": {"O249": [0.0, 0.0, 0.0], "Hf168": [-0.88, 1.73, -0.75], "Hf192": [-1.25, -0.75, 1.53], "Hf188": [1.63, 0.6, 1.24], "O184": [-1.6, 1.25, 1.17], "O172": [2.16, -0.96, 0.07], "O174": [-0.48, -2.53, 0.21], "O196": [0.66, -0.75, 2.42], "O176": [1.11, 2.36, 0.23], "O160": [-1.7, 0.33, -1.98], "Hf162": [1.06, -2.16, -1.17], "O148": [0.7, -0.87, -2.71], "O180": [-2.83, -1.23, 0.21], "O156": [0.72, 2.04, -2.3], "O204": [0.77, 1.99, 2.83], "O178": [3.49, 1.18, 0.3], "O170": [-3.08, 1.97, -0.56]}}, "r²SCAN": {"bonds_angstrom": {"O249": {"Hf168": 2.09, "Hf192": 2.11, "Hf188": 2.14, "Hf162": 2.67}}, "new_bonds_between_host_atoms_angstrom": {"O184–Hf186": 2.19}, "broken_bonds_angstrom": {"O184–Hf188": 3.29}, "largest_move_of_a_host_atom_angstrom": {"within 5 Å": 1.44, "beyond": 0.19}}}, "other_minima_without_the_electronic_search": {"HSE06": [{"eV_higher": 0.87, "bonded_to": "three Hf", "spin_in_the_oxide_muB": 1.0}], "r²SCAN": [{"eV_higher": 0.08, "bonded_to": "three Hf"}, {"eV_higher": 1.14, "bonded_to": "three Hf and one O"}]}, "electrons": {"HSE06": {"oxide_edges_nearest_the_defect_in_the_clean_stack_eV": {"valence": -3.16, "conduction": 2.52}, "those_edges_as_the_layer_of_defects_shifts_them_eV": {"valence": -2.42, "conduction": 3.26}, "peaks_that_it_adds_in_that_gap": [{"eV": -2.08, "state": "filled", "states_on_the_near_atoms": 3.1, "mostly_on": ["O184", "O249", "O170", "O172"]}], "bader_electrons_gained_by_the_electrode": -0.82, "bader_charges": {"O249": -1.34, "Hf168": 2.75, "Hf192": 2.77, "Hf188": 2.76, "Hf162": 2.79}, "their_changes_from_the_clean_stack": {"Hf168": -0.02, "Hf192": -0.01, "Hf188": -0.02, "Hf162": 0.02}, "spin_on_the_near_atoms_muB": 0.0, "shift_of_the_oxide's_bands_eV_by_distance_from_that_interface": {"4 Å": 0.4, "7 Å": 0.68, "11 Å": 0.68, "14 Å": 0.47, "17 Å": 0.26}}, "LAK": {"oxide_edges_nearest_the_defect_in_the_clean_stack_eV": {"valence": -2.52, "conduction": 2.29}, "those_edges_as_the_layer_of_defects_shifts_them_eV": {"valence": -1.8, "conduction": 3.0}, "peaks_that_it_adds_in_that_gap": [{"eV": -1.44, "state": "filled", "states_on_the_near_atoms": 3.2, "mostly_on": ["O184", "O249", "O170", "O172"]}], "bader_electrons_gained_by_the_electrode": -0.82, "bader_charges": {"O249": -1.35, "Hf168": 2.76, "Hf192": 2.77, "Hf188": 2.77, "Hf162": 2.79}, "their_changes_from_the_clean_stack": {"Hf168": -0.02, "Hf192": -0.01, "Hf188": -0.02, "Hf162": 0.01}, "spin_on_the_near_atoms_muB": 0.0, "shift_of_the_oxide's_bands_eV_by_distance_from_that_interface": {"4 Å": 0.38, "7 Å": 0.65, "11 Å": 0.66, "14 Å": 0.45, "17 Å": 0.24}}, "r²SCAN": {"oxide_edges_nearest_the_defect_in_the_clean_stack_eV": {"valence": -2.41, "conduction": 2.18}, "those_edges_as_the_layer_of_defects_shifts_them_eV": {"valence": -1.71, "conduction": 2.88}, "peaks_that_it_adds_in_that_gap": [{"eV": -1.35, "state": "filled", "states_on_the_near_atoms": 3.2, "mostly_on": ["O184", "O249", "O170", "O172"]}], "bader_electrons_gained_by_the_electrode": -0.78, "bader_charges": {"O249": -1.32, "Hf168": 2.7, "Hf192": 2.72, "Hf188": 2.71, "Hf162": 2.75}, "their_changes_from_the_clean_stack": {"Hf168": -0.02, "Hf192": -0.01, "Hf188": -0.02, "Hf162": 0.02}, "spin_on_the_near_atoms_muB": 0.0, "shift_of_the_oxide's_bands_eV_by_distance_from_that_interface": {"4 Å": 0.38, "7 Å": 0.64, "11 Å": 0.65, "14 Å": 0.45, "17 Å": 0.24}}}, "run_times": ["search of the defect's forms with the learned potential PET-MAD (249 atoms): 371 s on 16 vCPUs (AMD EPYC).", "relaxation with r²SCAN (248 atoms): 144 s on 16 vCPUs (AMD EPYC).", "single point with r²SCAN, 2 runs (248 atoms): 320 to 810 s each on 32 vCPUs (AMD EPYC).", "relaxation with r²SCAN, 5 runs (249 atoms): 766 to 1,779 s each on 32 vCPUs (AMD EPYC 9755, Intel Xeon).", "relaxations with a learned potential, and not DFT (249 atoms): 11 s on one shared H100.", "relaxation with r²SCAN, 2 runs (249 atoms): 27 to 58 s each on one H100.", "single point with r²SCAN, 2 runs (249 atoms): 26 to 59 s each on one H100.", "single point with HSE06, 2 runs (248 atoms): 312 to 614 s each on one H200.", "relaxation with HSE06 (248 atoms): 168 s on one H200.", "relaxation with HSE06, 2 runs (249 atoms): 146 to 184 s each on one H100.", "single point with HSE06 (249 atoms): 374 s on one H100.", "single point with LAK (248 atoms): 2,996 s on 32 vCPUs (AMD EPYC).", "single point with LAK (249 atoms): 70 s on one H100."]}